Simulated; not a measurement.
{"formula": "SrThNb2O8", "space_group": "I-4", "property": "electric field gradients and quadrupole couplings", "method": {"name": "r²SCAN", "program": "dft", "known_error": "In our tests on 74 crystals, 83 quadrupole couplings of various elements lay typically 10% from the measured ones, and within 25% four times in five, though small ones can be far off."}, "notes": ["The gradients are for atoms at rest. Vzz is the tensor's principal value of largest size. A coupling is the size of eQVzz/h, for the isotope's tabulated quadrupole moment Q (Stone, IAEA, INDC(NDS)-0833, 2021). A site's number counts its element's sites in the structure's order.", "Spin–orbit coupling is left out, which can move the gradients at and beside Th. In our tests it moved some heavy elements' by next to nothing, and Bi's in Bi₂Se₃ by over half.", "We haven't compared a gradient at Th with measurement, so the known error doesn't cover it.", "The remaining notes are on the crystal's structure and ground state.", "In a wide-gap oxide of Ti, V, Nb, Ta, Mo or W, the gap in r²SCAN is typically 0 to 15% below the measured edge of absorption, by our tests."], "structure": {"cell": {"a": 5.373, "c": 11.512}, "sites": [["Sr", "2a", 0, 0, 0], ["Th", "2c", 0, 0.5, 0.25], ["Nb", "2b", 0, 0, 0.5], ["Nb", "2d", 0, 0.5, 0.75], ["O", "8g", 0.1548, 0.2434, 0.4093], ["O", "8g", 0.1733, 0.7443, 0.8322]], "relaxed_in": "r²SCAN", "starting_structure": "a calculated one from the Alexandria database"}, "values": {"sites": {"Sr": {"Vzz_1e21_V_per_m2": -2.2, "asymmetry": 0.0, "isotope": "87Sr", "quadrupole_coupling_size_MHz": 16.3, "highest_NQR_line_MHz": 2.71}, "Th": {"Vzz_1e21_V_per_m2": -12.9, "asymmetry": 0.0, "isotope": "229Th", "quadrupole_coupling_size_MHz": 969, "highest_NQR_line_MHz": 291}, "Nb1": {"Vzz_1e21_V_per_m2": 2.55, "asymmetry": 0.0, "Vzz_axis": "along c", "isotope": "93Nb", "quadrupole_coupling_size_MHz": 19.7, "highest_NQR_line_MHz": 3.29}, "Nb2": {"Vzz_1e21_V_per_m2": 11.7, "asymmetry": 0.0, "Vzz_axis": "along c", "isotope": "93Nb", "quadrupole_coupling_size_MHz": 90.6, "highest_NQR_line_MHz": 15.1}, "O1": {"Vzz_1e21_V_per_m2": 1.79, "asymmetry": 0.44, "isotope": "17O", "quadrupole_coupling_size_MHz": 1.11, "highest_NQR_line_MHz": 0.321}, "O2": {"Vzz_1e21_V_per_m2": 1.77, "asymmetry": 0.26, "isotope": "17O", "quadrupole_coupling_size_MHz": 1.09, "highest_NQR_line_MHz": 0.324}}}, "ground_state": {"method": "r²SCAN", "program": "dft", "energy_above_hull_meV_per_atom": 20, "magnetic_order": "none"}, "notes_on_the_results": {"notes": ["By Löwdin's projections, Nb1's d orbitals hold 3.10 electrons, and dxy + dx²−y² − (dxz + dyz)/2 − dz² is +0.02, with z along the axis of Vzz; Nb2's d orbitals hold 3.11 electrons, and dxy + dx²−y² − (dxz + dyz)/2 − dz² is +0.09, with z along the axis of Vzz. These counts move charge from anions to cations, so they compare only between sites with like neighbours, and to about 0.03 electron. A positive imbalance makes Vzz more positive, but uneven p orbitals, which aren't counted, often outweigh it."]}, "run_times": {"this_property": ["r²SCAN single point with electric field gradients (12 atoms, 245 k-points): 24 s on 4 vCPUs (Intel Xeon).", "r²SCAN single point (12 atoms, 245 k-points): 30 s on 4 vCPUs (Intel Xeon).", "Together these used 3.6 vCPU-minutes."]}}